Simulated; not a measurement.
{"formula": "Sr2AgSn2", "space_group": "C2/m", "property": "orbital make-up of the electronic states", "method": {"name": "r²SCAN, with Löwdin's projections of the states", "program": "our DFT code", "known_error": "In our tests on 61 crystals, our DFT code and VASP agreed within 0.05 eV on a centre and 1 point on a share nine times in ten, but another choice of orbitals often changes a share by 10 to 60% of itself, and typically moves a centre by 0.1 eV, or by 0.3 for an early metal's d and 0.7 for a metal's p."}, "notes": ["Our DFT code projects the states on free atoms' orbitals, made orthogonal by Löwdin's method, and our own script averages over energy, so counts and shares are approximate.", "A shell's centre is the mean energy of the middle 80% of its filled states, over all its element's atoms, and its marks are the means around their 10% and 90% points. Its count includes its share of the bonds, so a formally empty shell has one too.", "Energies are from the Fermi level, and states are counted down to −12 eV, or −17 for Sn 5s and Sn 5p. A shell may have gaps between its marks, so its centre is a mean and needn't be a level. Weight in a distant band can pull a mark far out, and the centre too.", "Densities of states are of both spins, and are converged to about 5%, except beside narrow peaks and in dips. Those at the Fermi level are averaged over about 0.1 eV, so beside a steep edge they take in its tail.", "The rest of the states lies in shells that aren't named, such as most elements' outer s, or in no orbital, as between the atoms. Most metals' empty p shells aren't projected on, so their neighbours' counts and shares take in part of that weight.", "The empty d shell of Sr is projected on for the shares, and not for the counts.", "The d shell of Sr is wide enough to take in part of the neighbours' states, so its weight at the Fermi level can be too high.", "These states are calculated without spin–orbit coupling, which would split Sn 5p."], "structure": {"cell": {"a": 11.831, "b": 4.901, "c": 11.891, "beta": 118.14}, "sites": [["Sr", "4i", 0.0212, 0, 0.3351], ["Sr", "4i", 0.1883, 0, 0.1083], ["Ag", "4i", 0.2731, 0, 0.6547], ["Sn", "4i", 0.3599, 0, 0.4376], ["Sn", "4i", 0.4835, 0, 0.1153]], "relaxed_in": "r²SCAN", "starting_structure": "a calculated one from the Alexandria database"}, "values": {"filled_shells": {"Ag 4d": {"electrons_per_atom": 9.8, "centre_eV": -4.78, "lower_mark_eV": -5.1, "upper_mark_eV": -4.3}, "Sn 5s": {"electrons_per_atom": 1.6, "centre_eV": -7.08, "lower_mark_eV": -8.5, "upper_mark_eV": -3.3}, "Sn 5p": {"electrons_per_atom": 3.6, "centre_eV": -1.68, "lower_mark_eV": -4.4, "upper_mark_eV": -0.4}}, "states_at_the_fermi_level_per_eV_per_atom": 0.37, "mean_states_per_eV_per_atom_in_ranges_from_the_fermi_level": {"−1.5 to 0 eV": 0.63, "−0.3 to 0 eV": 0.43, "0 to 0.3 eV": 0.3, "0 to 1.5 eV": 0.39}, "shares_at_the_fermi_level_percent": {"Sn 5p": 56, "Sr 4d": 33, "Ag 4d": 3, "Sn 5s": 2, "the rest": 6}, "states_at_the_fermi_level_per_eV_per_atom_of_its_element": {"Sr 4d": 0.3, "Ag 4d": 0.063, "Sn 5s": 0.015, "Sn 5p": 0.52}}, "ground_state": {"method": "r²SCAN", "program": "our DFT code", "energy_above_hull_meV_per_atom": 15, "magnetic_order": "none"}, "notes_on_the_results": {"notes": ["Within 1.5 eV of the Fermi level the density of states, per eV and atom and averaged over about 0.1 eV, is highest (0.91) at +1.30 eV. It stays above half of that from +1.02 to +1.48 eV. Within 1.5 eV of the Fermi level it is lowest (0.15) at +0.75 eV."]}, "run_times": {"this_property": ["Our DFT code, r²SCAN single point with density of states, 2 runs (10 atoms, 8×8×8 k-mesh, 15×15×15 k-mesh for the density of states): 1.7 to 2.1 min each on 16 vCPUs (AMD EPYC).", "Of these, the runs added for the analysis of the shells (methods run: r²SCAN) used 27 vCPU-minutes.", "Of these, the runs added for the analysis of the Fermi level (methods run: r²SCAN) used 34 vCPU-minutes.", "A calculation may also rest on runs that weren't added for it."]}}